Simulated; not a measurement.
{"formula": "LiRhO2", "space_group": "R-3m", "property": "surface energy and band edges", "of": {"face": "(1 0 -1 7)", "terminations": ["Li, with O at 0.47 Å beneath it as cut", "O, with Rh at 0.33 Å beneath it as cut"]}, "method": {"name": "r²SCAN on a slab", "program": "dft"}, "notes": ["The cut breaks 21.3 Li–O (2.16 Å) and 8.5 Rh–O (2.06 Å) bonds per nm², for the two new faces together.", "The slab's two sides differ, so its energy and stress are their means, and any pair of numbers is in the order of the terminations.", "The slab is bare and stoichiometric. A learned potential (PET-OMat) chose its cut.", "The remaining notes are on the crystal's structure and ground state.", "In our tests on compounds of Rh, Ir, Pd, Pt or Au with oxygen or a halogen, the gap in r²SCAN was typically 30 to 50% narrower than HSE06's, which may itself be too wide."], "caution": "Some of these results are doubtful; see the notes after them.", "structure": {"cell": {"a": 3.04, "c": 14.09}, "sites": [["Li", "3a", 0, 0, 0], ["Rh", "3b", 0, 0, 0.5], ["O", "6c", 0, 0, 0.2434]], "relaxed_in": "r²SCAN", "starting_structure": "a calculated one from the Materials Project", "slab": {"atoms": 44, "thickness_A": 17.6, "surface_cell": {"a": 3.04, "b": 7.88, "gamma": 101.1}}}, "values": {"mean_surface_energy_J_per_m2": null, "ionisation_energy_eV": null, "electron_affinity_eV": null}, "ground_state": {"method": "r²SCAN", "program": "dft", "energy_above_hull_meV_per_atom": 0, "magnetic_order": "none"}, "notes_on_the_results": {"notes": ["As cut, the slab has an electric field inside, from a polar cut or from charge that passes between its sides, and it wasn't relaxed. Another termination of this face needn't have one. Such a field tilts a slab's levels, and makes its energy depend on its thickness. So its figures are unreliable, and none is given as a value."], "on_the_method": {"known_error": "None applies, since it gives no value."}}, "run_times": {"this_property": ["The learned potential PET-OMat, first guess at the structure, which DFT may not use (4 atoms): 16 s on 4 vCPUs (AMD EPYC).", "The learned potential PET-OMat, screening and relaxations of candidate slabs, 3 runs (at most 128 atoms): from 28 s (1 face) to 3.6 min (12 faces) on 16 vCPUs, summing to 5.5 min.", "r²SCAN relaxation in a fixed cell (24 atoms, 24 k-points, cell with vacuum, 5 steps): 28 s on 4 vCPUs (Intel Xeon Platinum 8259CL).", "r²SCAN single point, 2 runs: 6 s (8 atoms, 168 k-points) and 28 s (24 atoms, 28 k-points, cell with vacuum) on 4 vCPUs (Intel Xeon).", "r²SCAN relaxation in a fixed cell, 5 runs (cell with vacuum): from 7 s (28 atoms, 18 k-points, 6 steps) to 29 s (88 atoms, 9 k-points, 5 steps) on 16 vCPUs (AMD EPYC), summing to 83 s.", "r²SCAN single point, 8 runs: from 7 s (56 atoms, 4 k-points, cell with vacuum) to 1.7 min (44 atoms, 126 k-points, cell with vacuum) on 16 vCPUs, summing to 3.7 min.", "r²SCAN single point, 6 runs: from 6 s (4 atoms, 336 k-points) to 21 s (28 atoms, 28 k-points, cell with vacuum) on 4 vCPUs (Intel Xeon), summing to 67 s.", "r²SCAN single point with band energies, 3 runs (cell with vacuum): from 19 s (40 atoms, 28 k-points, bands at 37 k-points) to 69 s (88 atoms, 12 k-points, bands at 20 k-points) on 16 vCPUs, summing to 1.9 min.", "r²SCAN single point with band energies, 2 runs (4 atoms, bands at 1 k-point): 4 s (256 k-points) and 4 s (196 k-points) on 4 vCPUs (Intel Xeon).", "HSE06 single point with band energies (4 atoms, 256 k-points, bands at 4 k-points): 9 s on 16 vCPUs (AMD EPYC).", "HSE06 single point, 3 runs (cell with vacuum): from 15 s (24 atoms, 12 k-points) to 49 s (56 atoms, 4 k-points) on 16 vCPUs (AMD EPYC), summing to 89 s.", "Together these used 3.9 vCPU-hours.", "These runs were for 4 cuts of its faces together."]}}